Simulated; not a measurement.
{"formula": "Sr4CoTiO8", "space_group": "Cmmm", "property": "phonon spectrum", "method": {"name": "harmonic phonons by finite displacements in r²SCAN+U", "program": "Our DFT code for the forces and phonopy 4.13 for the interpolation, with our own scripts for the force constants and sums", "known_error": "In our tests of r²SCAN, 11 of 136 crystals with a measured structure had an imaginary mode, and in 7 crystals whose lowest mode was at 20i to 73i cm⁻¹, VASP's lay within 9 cm⁻¹ of it."}, "notes": ["The force constants are from frozen waves at 6 distinct wavevectors, on a superlattice that is at least 10 Å across.", "Its magnetic state has less symmetry than its space group, as has any distortion that comes with it, which can split modes, and where it makes two kinds of one named point, the softer is listed.", "The LO–TO splitting is from Born charges and ε∞ found by perturbation theory in our DFT code with PBEsol+U, on the crystal as relaxed in PBEsol+U, with a U of 3.32 eV on Co, so the longitudinal modes and the highest frequency are less sure than the rest.", "The zone's boundary is listed only where a wave doubles the cell.", "The dispersion's lines are in the reciprocal axes of the conventional cell, and run from Γ up to the wave that doubles the primitive cell. A point with * is interpolated, which is least sure for the lowest branches, and can make a real mode imaginary. At ζ = 0 the longitudinal modes have their shift for that direction. The moments make some equivalent directions unlike. Each line is only one of those, and its indices don't say which.", "A negative frequency is an imaginary one.", "Wavevectors q are in the reciprocal axes of the conventional cell. After ≡ comes the shortest equivalent one.", "The remaining notes are on the crystal's structure and ground state.", "In our tests on oxides, the gap in r²SCAN with a U missed measured ones by 0.5 eV on average, and was about as often too wide as too narrow.", "r²SCAN+U can choose the wrong magnetic order, or give one to a crystal that really has none."], "caution": "Some of these results are doubtful; see the notes after them.", "structure": {"cell": {"a": 5.403, "b": 12.521, "c": 5.396}, "sites": [["Sr", "4i", 0, 0.3554, 0], ["Sr", "4j", 0, 0.1436, 0.5], ["Co", "2a", 0, 0, 0], ["Ti", "2c", 0.5, 0, 0.5], ["O", "4i", 0, 0.1541, 0], ["O", "4j", 0, 0.3417, 0.5], ["O", "8o", 0.2459, 0, 0.2449]], "relaxed_in": "r²SCAN+U (U = 2.3 eV on Co and 1.4 eV on Ti)", "starting_structure": "a guess, made by putting other elements into another crystal's structure, and relaxing or resizing it with learned potentials"}, "values": {"has_imaginary_modes": null, "most_imaginary_frequency_cm-1": null, "most_imaginary_at": null, "highest_frequency_cm-1": null, "optical_frequencies_at_gamma_cm-1": null, "frequencies_at_zone_boundary_cm-1": null, "dispersion_cm-1": null, "density_of_states": null, "mean_frequency_cm-1": null, "zero_point_energy_meV_per_atom": null, "vibrational_entropy_J_per_K_mol_atoms": null, "isochoric_heat_capacity_J_per_K_mol_atoms": null}, "ground_state": {"method": "r²SCAN+U", "program": "our DFT code", "energy_above_hull_meV_per_atom": 0, "magnetic_order": "antiferromagnetic"}, "notes_on_the_results": {"notes": ["Those differ slightly, which adds to the error of any difference between the runs, and can by itself fail a check.", "There are imaginary modes at 6 of the 6 wavevectors that were calculated. The lowest calculated mode is 1690i cm⁻¹ at q = (0, 0, 1/2). It has 85% of its kinetic energy on O and 14% on Ti. O moves furthest. So the crystal, as calculated, would distort at 0 K. But the noise in the force constants is put at 6.48 eV/Å², far above the usual. With a Hubbard U that can mean that the slightest shifts rearrange the electrons, so that the forces aren't proportional to them. The size of that frequency then means little.", "The optical frequencies at Γ are without the shift of the longitudinal modes, which takes none above the highest.", "The sums over the modes don't count as values, since they need every mode to be real. With every imaginary mode, which is 5.5% of all, taken as a real one of the same size, the sums over the zone give a mean frequency of 332 cm⁻¹, a zero-point energy of 61.8 meV per atom, and at 298 K an entropy of 21.3 and a heat capacity of 19.9 J/(K·mol of atoms).", "With a Hubbard U, so large an imaginary mode, beside unusually noisy force constants, probably means that the electrons' calculated state is itself unstable, or nearly so, to an order of charges or orbitals that its cell or symmetry leaves out. It then doesn't show that the real crystal distorts. So none of its frequencies counts as a value.", "The forces are those of its calculated antiferromagnetic order at 0 K.", "Its d or f orbitals are ordered, and how its modes split depends on which of their states the search found."]}, "run_times": {"this_property": ["Our DFT code, r²SCAN+U single point, 119 runs (spin-polarised): from 46 s (28 atoms, 64 k-points) to 12 min (56 atoms, 32 k-points) on 16 vCPUs, summing to 6.5 h.", "Our DFT code, r²SCAN+U single point (56 atoms, 32 k-points, spin-polarised): 21 min on 16 vCPUs (AMD EPYC).", "Our DFT code, PBEsol+U single point, 2 runs (28 atoms, 36 k-points, spin-polarised): 33 to 34 s each on 4 vCPUs (AMD EPYC).", "Our DFT code, PBEsol+U search for the lowest filling of the orbitals (28 atoms, 12 k-points, spin-polarised, light settings): 3.7 min on 4 vCPUs (AMD EPYC).", "Our DFT code, PBEsol+U relaxation, 2 runs (28 atoms, spin-polarised): 22 s (36 k-points, 6 steps) and 28 s (120 k-points, 2 steps) on 16 vCPUs (AMD EPYC).", "Our DFT code, PBEsol+U single point with band energies, 2 runs (28 atoms, 120 k-points, spin-polarised): 25 s (bands at 10 k-points) and 33 s (bands at 62 k-points) on 16 vCPUs (AMD EPYC).", "Our DFT code, PBEsol+U DFPT permittivity and Born charges with their ground state (28 atoms, 72 k-points, further k-points of its own for the field's response, spin-polarised): 12 min on 16 vCPUs (AMD EPYC).", "phonopy, phonon spectrum and thermal properties from given force constants (14 atoms): 6 s on 4 vCPUs (AMD EPYC).", "phonopy, phonon density of states from given force constants (14 atoms): 3 s on 4 vCPUs (AMD EPYC).", "phonopy, phonon dispersion from given force constants (14 atoms): 2 s on 4 vCPUs (AMD EPYC).", "Together these used 114 vCPU-hours."]}}